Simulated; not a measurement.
{"material": "amorphous Al₀.₈B₀.₂O₁.₀₉N₀.₂₇ on GaN", "family": "amorphous insulators on GaN and silicon carbide", "design": {"channel": "GaN", "host": "Al", "guest": "B", "share": 0.2, "nitrogen": 0.2}, "what": "one periodic stack of amorphous Al₀.₈B₀.₂O₁.₀₉N₀.₂₇ and GaN(0001), with two interfaces", "formula": "Al48Ga120B12H18N138O72", "method": "Quenched from the melt with the learned potential PET-MAD, and partly relaxed in r²SCAN with the channel's inner planes held. The barriers use this stack's line-up, HSE06 edges for the channel, and dielectric-dependent PBE0 edges for the vibrating glass. The channel is two mirrored halves, whose backs are capped with hydrogen and face each other across a gap.", "check_against_measurements": {"summary": "Barriers for holes were compared with 18 photoemission values from three groups, mostly of simple oxides on GaN. A change of insulator within one group's values was 0.63 eV off, against 1.03 eV for predicting no change, but among the metal oxides alone it was hardly better than predicting no change. Barriers for electrons failed the same check (1.6 eV off, no better than no change), and oxynitrides, the interface's own dipole and the other properties are unchecked.", "properties": {"barrier for holes": {"bar": "missed, with an error in a change of 0.63 eV, where 0.5 was allowed and predicting no change gives 1.03", "least_change_taken_as_resolved": "0.65 eV"}}, "failed": {"barrier for electrons": "an error in a change of 1.63 eV, against a bar of 0.50 and 1.60 for predicting no change"}}, "known_limit": "Against 12 measured cases on GaN and SiC, ten of this method's conduction edges were within about 0.8 eV, as often high as low. MgO's was about 3 eV too low, and that of an oxide of Al and Ti 1.5 eV too high. So a change in the barrier for electrons between insulators was no better than predicting none.", "caveats": ["By our own rule, a cell is partly crystallised if its cations' strongest Bragg peak is over half a perfect crystal's. Glassy ones have 0.15 to 0.4 of it, and some lie between.", "The hybrid's gaps of these glasses can miss those of real films by about 2 eV either way. Silica's is 9.9 eV against a measured 8.9 (Afanas'ev and Stesmans, 2000), and MgO's barriers on GaN are 2.3 eV for holes and 0.1 for electrons, against a measured 1.2 and 2.8 (Supardan and colleagues, 2019)."], "against_photoemission": "This very pair wasn't compared. In the check's Al₂O₃ on GaN, the insulator's conduction edge over the channel's valence edge is 0.13 eV above the median of 3 series of measurements (whose values span 0.8 eV), and the barrier for holes is within 0.1 eV of the median of 2 series of measurements (whose values span 0.8 eV). Nitrogen moves the valence edge, and this design may miss by another amount.", "quench_ps": 13.8, "partly_crystallised": false, "strongest_bragg_peak_of_the_cations": 0.204, "barriers_ev": {"electrons": 2.383, "holes": 0.894}, "r2scan_gap_at_one_k_point_ev": 0.888, "largest_force_left_ev_angstrom": 0.109, "structure_from_learned_potential": {"lattice_angstrom": [[9.567, 5.524, 0.0], [-9.567, 5.524, 0.0], [0.0, 0.0, 47.106]], "sites_fractional": [["Ga", 0.011, 0.5085, 0.5947], ["Ga", 0.1626, 0.8369, 0.593], ["Ga", 0.994, 0.9999, 0.5947], ["Ga", 0.1612, 0.335, 0.5941], ["Ga", 0.3378, 0.6734, 0.5932], ["Ga", 0.3241, 0.1683, 0.5967], ["Ga", 0.4983, 0.5032, 0.5965], ["Ga", 0.6658, 0.836, 0.5951], ["Ga", 0.4989, 0.0069, 0.596], ["Ga", 0.6693, 0.3384, 0.5951], ["Ga", 0.8296, 0.671, 0.5948], ["Ga", 0.829, 0.1655, 0.595], ["N", 0.172, 0.6754, 0.5803], ["N", 0.3311, 0.0055, 0.5826], ["N", 0.1591, 0.1679, 0.5808], ["N", 0.33, 0.4997, 0.5817], ["N", 0.503, 0.8425, 0.5817], ["N", 0.4975, 0.3332, 0.5836], ["N", 0.6626, 0.6678, 0.5813], ["N", 0.8301, 0.0019, 0.5814], ["N", 0.6662, 0.1712, 0.5819], ["N", 0.8391, 0.5065, 0.583], ["N", 0.995, 0.8344, 0.5807], ["N", 0.9955, 0.3349, 0.5822], ["Ga", 0.1675, 0.6678, 0.5395], ["Ga", 0.3336, 0.0013, 0.5407], ["Ga", 0.1657, 0.1665, 0.54], ["Ga", 0.3332, 0.4995, 0.5403], ["Ga", 0.501, 0.8352, 0.5403], ["Ga", 0.4992, 0.3331, 0.5412], ["Ga", 0.6659, 0.6667, 0.5403], ["Ga", 0.8331, 0.0001, 0.5402], ["Ga", 0.6666, 0.167, 0.5404], ["Ga", 0.8344, 0.5011, 0.5407], ["Ga", 0.999, 0.8334, 0.5398], ["Ga", 0.9994, 0.3332, 0.5403], ["N", 0.0, 0.5, 0.5269], ["N", 0.1667, 0.8333, 0.5269], ["N", 0.0, 0.0, 0.5269], ["N", 0.1667, 0.3333, 0.5269], ["N", 0.3333, 0.6667, 0.5269], ["N", 0.3333, 0.1667, 0.5269], ["N", 0.5, 0.5, 0.5269], ["N", 0.6667, 0.8333, 0.5269], ["N", 0.5, 0.0, 0.5269], ["N", 0.6667, 0.3333, 0.5269], ["N", 0.8333, 0.6667, 0.5269], ["N", 0.8333, 0.1667, 0.5269], ["Ga", 0.0, 0.5, 0.4854], ["Ga", 0.1667, 0.8333, 0.4854], ["Ga", 0.0, 0.0, 0.4854], ["Ga", 0.1667, 0.3333, 0.4854], ["Ga", 0.3333, 0.6667, 0.4854], ["Ga", 0.3333, 0.1667, 0.4854], ["Ga", 0.5, 0.5, 0.4854], ["Ga", 0.6667, 0.8333, 0.4854], ["Ga", 0.5, 0.0, 0.4854], ["Ga", 0.6667, 0.3333, 0.4854], ["Ga", 0.8333, 0.6667, 0.4854], ["Ga", 0.8333, 0.1667, 0.4854], ["N", 0.1667, 0.6667, 0.4718], ["N", 0.3333, 1.0, 0.4718], ["N", 0.1667, 0.1667, 0.4718], ["N", 0.3333, 0.5, 0.4718], ["N", 0.5, 0.8333, 0.4718], ["N", 0.5, 0.3333, 0.4718], ["N", 0.6667, 0.6667, 0.4718], ["N", 0.8333, 1.0, 0.4718], ["N", 0.6667, 0.1667, 0.4718], ["N", 0.8333, 0.5, 0.4718], ["N", 0.0, 0.8333, 0.4718], ["N", 1.0, 0.3333, 0.4718], ["Ga", 0.1667, 0.6667, 0.4302], ["Ga", 0.3333, 1.0, 0.4302], ["Ga", 0.1667, 0.1667, 0.4302], ["Ga", 0.3333, 0.5, 0.4302], ["Ga", 0.5, 0.8333, 0.4302], ["Ga", 0.5, 0.3333, 0.4302], ["Ga", 0.6667, 0.6667, 0.4302], ["Ga", 0.8333, 1.0, 0.4302], ["Ga", 0.6667, 0.1667, 0.4302], ["Ga", 0.8333, 0.5, 0.4302], ["Ga", 0.0, 0.8333, 0.4302], ["Ga", 1.0, 0.3333, 0.4302], ["N", 0.0, 0.5, 0.4166], ["N", 0.1667, 0.8333, 0.4166], ["N", 0.0, 0.0, 0.4166], ["N", 0.1667, 0.3333, 0.4166], ["N", 0.3333, 0.6667, 0.4166], ["N", 0.3333, 0.1667, 0.4166], ["N", 0.5, 0.5, 0.4166], ["N", 0.6667, 0.8333, 0.4166], ["N", 0.5, 0.0, 0.4166], ["N", 0.6667, 0.3333, 0.4166], ["N", 0.8333, 0.6667, 0.4166], ["N", 0.8333, 0.1667, 0.4166], ["Ga", 0.0, 0.5, 0.3751], ["Ga", 0.1667, 0.8333, 0.3751], ["Ga", 0.0, 0.0, 0.3751], ["Ga", 0.1667, 0.3333, 0.3751], ["Ga", 0.3333, 0.6667, 0.3751], ["Ga", 0.3333, 0.1667, 0.3751], ["Ga", 0.5, 0.5, 0.3751], ["Ga", 0.6667, 0.8333, 0.3751], ["Ga", 0.5, 0.0, 0.3751], ["Ga", 0.6667, 0.3333, 0.3751], ["Ga", 0.8333, 0.6667, 0.3751], ["Ga", 0.8333, 0.1667, 0.3751], ["N", 0.1667, 0.6667, 0.3615], ["N", 0.3333, 1.0, 0.3615], ["N", 0.1667, 0.1667, 0.3615], ["N", 0.3333, 0.5, 0.3615], ["N", 0.5, 0.8333, 0.3615], ["N", 0.5, 0.3333, 0.3615], ["N", 0.6667, 0.6667, 0.3615], ["N", 0.8333, 1.0, 0.3615], ["N", 0.6667, 0.1667, 0.3615], ["N", 0.8333, 0.5, 0.3615], ["N", 0.0, 0.8333, 0.3615], ["N", 1.0, 0.3333, 0.3615], ["H", 0.3333, 1.0, 0.3398], ["H", 0.1667, 0.1667, 0.3398], ["H", 0.3333, 0.5, 0.3398], ["H", 0.5, 0.8333, 0.3398], ["H", 0.6667, 0.6667, 0.3398], ["H", 0.6667, 0.1667, 0.3398], ["H", 0.8333, 0.5, 0.3398], ["H", 0.0, 0.8333, 0.3398], ["H", 1.0, 0.3333, 0.3398], ["Ga", 0.0076, 0.4974, 0.0021], ["Ga", 0.1724, 0.835, 0.0059], ["Ga", 0.0168, 0.0101, 0.0008], ["Ga", 0.1757, 0.3363, 0.0006], ["Ga", 0.3335, 0.6646, 0.9992], ["Ga", 0.3486, 0.1802, 0.0005], ["Ga", 0.512, 0.5219, 0.9944], ["Ga", 0.6812, 0.8337, 0.0002], ["Ga", 0.513, 0.9885, 0.9936], ["Ga", 0.6824, 0.3357, 0.9959], ["Ga", 0.8353, 0.6643, 0.0024], ["Ga", 0.8439, 0.16, 0.9997], ["N", 0.1698, 0.6682, 0.0151], ["N", 0.346, 0.0028, 0.0095], ["N", 0.1817, 0.1738, 0.0151], ["N", 0.3407, 0.503, 0.0133], ["N", 0.5075, 0.8302, 0.0127], ["N", 0.519, 0.3475, 0.0103], ["N", 0.6748, 0.6687, 0.0154], ["N", 0.8465, 0.0021, 0.0153], ["N", 0.6706, 0.1609, 0.0098], ["N", 0.8414, 0.4988, 0.0141], ["N", 0.0059, 0.836, 0.0131], ["N", 0.0053, 0.3304, 0.0142], ["Ga", 0.1672, 0.6653, 0.0564], ["Ga", 0.3375, 0.0025, 0.0548], ["Ga", 0.1684, 0.1681, 0.0558], ["Ga", 0.3356, 0.5006, 0.0544], ["Ga", 0.5012, 0.8332, 0.0542], ["Ga", 0.5052, 0.3388, 0.0532], ["Ga", 0.666, 0.6663, 0.0555], ["Ga", 0.8343, 0.0001, 0.0557], ["Ga", 0.6668, 0.1658, 0.0533], ["Ga", 0.8334, 0.4988, 0.0552], ["Ga", 0.9989, 0.8337, 0.0558], ["Ga", 0.0005, 0.332, 0.0554], ["N", 0.0, 0.5, 0.0687], ["N", 0.1667, 0.8333, 0.0687], ["N", 0.0, 0.0, 0.0687], ["N", 0.1667, 0.3333, 0.0687], ["N", 0.3333, 0.6667, 0.0687], ["N", 0.3333, 0.1667, 0.0687], ["N", 0.5, 0.5, 0.0687], ["N", 0.6667, 0.8333, 0.0687], ["N", 0.5, 0.0, 0.0687], ["N", 0.6667, 0.3333, 0.0687], ["N", 0.8333, 0.6667, 0.0687], ["N", 0.8333, 0.1667, 0.0687], ["Ga", 0.0, 0.5, 0.1103], ["Ga", 0.1667, 0.8333, 0.1103], ["Ga", 0.0, 0.0, 0.1103], ["Ga", 0.1667, 0.3333, 0.1103], ["Ga", 0.3333, 0.6667, 0.1103], ["Ga", 0.3333, 0.1667, 0.1103], ["Ga", 0.5, 0.5, 0.1103], ["Ga", 0.6667, 0.8333, 0.1103], ["Ga", 0.5, 0.0, 0.1103], ["Ga", 0.6667, 0.3333, 0.1103], ["Ga", 0.8333, 0.6667, 0.1103], ["Ga", 0.8333, 0.1667, 0.1103], ["N", 0.1667, 0.6667, 0.1239], ["N", 0.3333, 1.0, 0.1239], ["N", 0.1667, 0.1667, 0.1239], ["N", 0.3333, 0.5, 0.1239], ["N", 0.5, 0.8333, 0.1239], ["N", 0.5, 0.3333, 0.1239], ["N", 0.6667, 0.6667, 0.1239], ["N", 0.8333, 1.0, 0.1239], ["N", 0.6667, 0.1667, 0.1239], ["N", 0.8333, 0.5, 0.1239], ["N", 0.0, 0.8333, 0.1239], ["N", 1.0, 0.3333, 0.1239], ["Ga", 0.1667, 0.6667, 0.1654], ["Ga", 0.3333, 1.0, 0.1654], ["Ga", 0.1667, 0.1667, 0.1654], ["Ga", 0.3333, 0.5, 0.1654], ["Ga", 0.5, 0.8333, 0.1654], ["Ga", 0.5, 0.3333, 0.1654], ["Ga", 0.6667, 0.6667, 0.1654], ["Ga", 0.8333, 1.0, 0.1654], ["Ga", 0.6667, 0.1667, 0.1654], ["Ga", 0.8333, 0.5, 0.1654], ["Ga", 0.0, 0.8333, 0.1654], ["Ga", 1.0, 0.3333, 0.1654], ["N", 0.0, 0.5, 0.179], ["N", 0.1667, 0.8333, 0.179], ["N", 0.0, 0.0, 0.179], ["N", 0.1667, 0.3333, 0.179], ["N", 0.3333, 0.6667, 0.179], ["N", 0.3333, 0.1667, 0.179], ["N", 0.5, 0.5, 0.179], ["N", 0.6667, 0.8333, 0.179], ["N", 0.5, 0.0, 0.179], ["N", 0.6667, 0.3333, 0.179], ["N", 0.8333, 0.6667, 0.179], ["N", 0.8333, 0.1667, 0.179], ["Ga", 0.0, 0.5, 0.2205], ["Ga", 0.1667, 0.8333, 0.2205], ["Ga", 0.0, 0.0, 0.2205], ["Ga", 0.1667, 0.3333, 0.2205], ["Ga", 0.3333, 0.6667, 0.2205], ["Ga", 0.3333, 0.1667, 0.2205], ["Ga", 0.5, 0.5, 0.2205], ["Ga", 0.6667, 0.8333, 0.2205], ["Ga", 0.5, 0.0, 0.2205], ["Ga", 0.6667, 0.3333, 0.2205], ["Ga", 0.8333, 0.6667, 0.2205], ["Ga", 0.8333, 0.1667, 0.2205], ["N", 0.1667, 0.6667, 0.2341], ["N", 0.3333, 1.0, 0.2341], ["N", 0.1667, 0.1667, 0.2341], ["N", 0.3333, 0.5, 0.2341], ["N", 0.5, 0.8333, 0.2341], ["N", 0.5, 0.3333, 0.2341], ["N", 0.6667, 0.6667, 0.2341], ["N", 0.8333, 1.0, 0.2341], ["N", 0.6667, 0.1667, 0.2341], ["N", 0.8333, 0.5, 0.2341], ["N", 0.0, 0.8333, 0.2341], ["N", 1.0, 0.3333, 0.2341], ["H", 0.3333, 1.0, 0.2558], ["H", 0.1667, 0.1667, 0.2558], ["H", 0.3333, 0.5, 0.2558], ["H", 0.5, 0.8333, 0.2558], ["H", 0.6667, 0.6667, 0.2558], ["H", 0.6667, 0.1667, 0.2558], ["H", 0.8333, 0.5, 0.2558], ["H", 0.0, 0.8333, 0.2558], ["H", 1.0, 0.3333, 0.2558], ["Al", 0.5995, 0.8392, 0.7703], ["Al", 0.9733, 0.2887, 0.7895], ["Al", 0.9855, 0.7511, 0.7046], ["Al", 0.7983, 0.7877, 0.8479], ["O", 0.6355, 0.9692, 0.8915], ["Al", 0.1249, 0.9702, 0.6525], ["B", 0.7356, 0.7668, 0.7932], ["Al", 0.7152, 0.5036, 0.8848], ["Al", 0.988, 0.9608, 0.8917], ["Al", 0.2842, 0.6693, 0.6992], ["Al", 0.3178, 0.725, 0.8884], ["O", 0.8072, 0.2564, 0.7767], ["N", 0.6669, 0.1039, 0.7226], ["O", 0.0402, 0.1172, 0.9128], ["O", 0.8532, 0.5524, 0.9114], ["B", 0.0407, 0.9505, 0.7441], ["O", 0.2632, 0.776, 0.6722], ["B", 0.5394, 0.3005, 0.7953], ["Al", 0.0734, 0.2816, 0.8969], ["O", 0.8632, 0.3136, 0.6748], ["B", 0.3821, 0.1504, 0.9423], ["B", 0.5584, 0.1254, 0.7112], ["O", 0.0906, 0.5444, 0.6316], ["O", 0.7739, 0.8617, 0.9658], ["N", 0.9657, 0.0068, 0.7286], ["N", 0.8948, 0.1312, 0.8122], ["Al", 0.9619, 0.241, 0.66], ["Al", 0.5176, 0.7474, 0.6567], ["O", 0.0367, 0.6308, 0.7186], ["Al", 0.8907, 0.5413, 0.9477], ["Al", 0.6474, 0.9493, 0.7068], ["Al", 0.1992, 0.2155, 0.9406], ["Al", 0.0628, 0.2134, 0.73], ["Al", 0.9423, 0.1368, 0.8484], ["Al", 0.2493, 0.7471, 0.8311], ["O", 0.5823, 0.5169, 0.9022], ["N", 0.2364, 0.2108, 0.7243], ["Al", 0.8186, 0.8242, 0.6537], ["N", 0.4056, 0.7831, 0.8522], ["O", 0.1752, 0.3437, 0.9614], ["O", 0.9764, 0.323, 0.7262], ["Al", 0.847, 0.2723, 0.9423], ["O", 0.6086, 0.8134, 0.7322], ["O", 0.5785, 0.9647, 0.7852], ["Al", 0.964, 0.4557, 0.7018], ["Al", 0.5275, 0.0065, 0.9265], ["O", 0.6389, 0.694, 0.6788], ["O", 0.8186, 0.6701, 0.8674], ["O", 0.183, 0.5971, 0.9117], ["O", 0.9764, 0.8552, 0.6762], ["O", 0.839, 0.7629, 0.81], ["O", 0.3171, 0.49, 0.7718], ["O", 0.5588, 0.1394, 0.6811], ["Al", 0.6724, 0.7118, 0.7168], ["O", 0.802, 0.6626, 0.6346], ["N", 0.5414, 0.6161, 0.9589], ["O", 0.1338, 0.5097, 0.6846], ["Al", 0.5843, 0.9184, 0.856], ["O", 0.3489, 0.2253, 0.9616], ["O", 0.7876, 0.4021, 0.7241], ["N", 0.1209, 0.8961, 0.7297], ["O", 0.4452, 0.6794, 0.9071], ["O", 0.7928, 0.9396, 0.6894], ["O", 0.0799, 0.7209, 0.777], ["Al", 0.2949, 0.9965, 0.8934], ["Al", 0.9431, 0.0444, 0.7847], ["O", 0.9201, 0.9672, 0.8576], ["Al", 0.1536, 0.4785, 0.942], ["B", 0.2435, 0.5279, 0.7896], ["O", 0.8599, 0.1373, 0.9602], ["O", 0.6452, 0.0834, 0.8404], ["O", 0.1348, 0.8319, 0.6323], ["N", 0.8689, 0.8387, 0.9187], ["Al", 0.6936, 0.2025, 0.6536], ["O", 0.4787, 0.1141, 0.9473], ["O", 0.0052, 0.1546, 0.6878], ["O", 0.5053, 0.3762, 0.7807], ["O", 0.0002, 0.3442, 0.9212], ["O", 0.0398, 0.2058, 0.7668], ["O", 0.3747, 0.3603, 0.6823], ["Al", 0.4654, 0.7171, 0.9453], ["O", 0.9417, 0.5949, 0.6717], ["B", 0.1189, 0.8076, 0.8591], ["O", 0.819, 0.1593, 0.6349], ["O", 0.0664, 0.0562, 0.9627], ["O", 0.3135, 0.6467, 0.8074], ["O", 0.5412, 0.9123, 0.9559], ["Al", 0.4259, 0.5118, 0.8972], ["O", 0.7563, 0.3547, 0.9582], ["N", 0.3761, 0.5005, 0.8552], ["O", 0.5232, 0.8852, 0.6787], ["O", 0.2927, 0.117, 0.9194], ["Al", 0.4583, 0.6656, 0.833], ["N", 0.2474, 0.153, 0.6346], ["O", 0.9687, 0.9657, 0.6335], ["O", 0.1543, 0.7031, 0.8653], ["O", 0.7087, 0.3541, 0.6346], ["Al", 0.9641, 0.7388, 0.9093], ["N", 0.5852, 0.6791, 0.7902], ["B", 0.2105, 0.2465, 0.6404], ["O", 0.1034, 0.4579, 0.7926], ["O", 0.6725, 0.8289, 0.6344], ["O", 0.6521, 0.4678, 0.682], ["Al", 0.2319, 0.5227, 0.652], ["O", 0.5699, 0.5367, 0.7335], ["O", 0.5133, 0.0416, 0.6345], ["Al", 0.8002, 0.2601, 0.7396], ["Al", 0.0346, 0.815, 0.7988], ["Al", 0.7771, 0.514, 0.6545], ["Al", 0.6742, 0.1237, 0.8026], ["B", 0.2465, 0.3907, 0.8548], ["Al", 0.4867, 0.517, 0.7693], ["Al", 0.1044, 0.6833, 0.653], ["O", 0.6694, 0.3538, 0.8661], ["B", 0.9243, 0.0226, 0.7012], ["Al", 0.9058, 0.9969, 0.9449], ["N", 0.1001, 0.8797, 0.8839], ["N", 0.2905, 0.6569, 0.9604], ["Al", 0.2189, 0.739, 0.9357], ["B", 0.3138, 0.2971, 0.7046], ["O", 0.8048, 0.6235, 0.9639], ["N", 0.349, 0.881, 0.9117], ["O", 0.0404, 0.9554, 0.7747], ["N", 0.1163, 0.2851, 0.8583], ["O", 0.4456, 0.1171, 0.7245], ["Al", 0.4099, 0.9662, 0.6671], ["O", 0.8664, 0.1624, 0.8801], ["O", 0.2718, 0.0115, 0.6776], ["Al", 0.1555, 0.7479, 0.7445], ["O", 0.0087, 0.4842, 0.9623], ["N", 0.5756, 0.2229, 0.8093], ["O", 0.7116, 0.1612, 0.9175], ["O", 0.3834, 0.6022, 0.6788], ["B", 0.7451, 0.1024, 0.8952], ["O", 0.2575, 0.368, 0.9114], ["O", 0.4922, 0.5035, 0.6346], ["O", 0.4132, 0.0848, 0.867], ["O", 0.368, 0.6726, 0.6316], ["Al", 0.2719, 0.058, 0.7144], ["Al", 0.5667, 0.1966, 0.8498], ["Al", 0.7008, 0.4941, 0.719], ["N", 0.1392, 0.8374, 0.8293], ["Al", 0.7235, 0.7048, 0.9445], ["O", 0.6429, 0.7964, 0.8435], ["O", 0.7829, 0.8875, 0.7768], ["N", 0.149, 0.3294, 0.6395], ["Al", 0.5208, 0.5108, 0.6702], ["O", 0.3033, 0.7427, 0.7322], ["O", 0.0565, 0.7285, 0.9408], ["O", 0.8158, 0.6823, 0.7195]]}, "structure_after_r2scan": {"lattice_angstrom": [[9.567, 5.524, 0.0], [-9.567, 5.524, 0.0], [0.0, 0.0, 47.106]], "sites_fractional": [["Ga", 0.0055, 0.504, 0.5951], ["Ga", 0.1578, 0.8327, 0.5934], ["Ga", 0.9891, 0.9959, 0.5953], ["Ga", 0.156, 0.3309, 0.5948], ["Ga", 0.333, 0.6684, 0.5939], ["Ga", 0.319, 0.1643, 0.5976], ["Ga", 0.4932, 0.4984, 0.5969], ["Ga", 0.66, 0.8315, 0.5961], ["Ga", 0.4936, 0.0027, 0.5966], ["Ga", 0.6645, 0.3339, 0.5956], ["Ga", 0.8241, 0.6672, 0.5956], ["Ga", 0.8238, 0.1617, 0.5957], ["N", 0.1674, 0.6711, 0.5808], ["N", 0.3262, 0.002, 0.5828], ["N", 0.1551, 0.1648, 0.5812], ["N", 0.3254, 0.4956, 0.5818], ["N", 0.498, 0.8384, 0.5822], ["N", 0.4933, 0.3292, 0.5837], ["N", 0.6578, 0.6642, 0.5816], ["N", 0.8249, 0.9979, 0.5819], ["N", 0.6614, 0.167, 0.5821], ["N", 0.8343, 0.5029, 0.5833], ["N", 0.9904, 0.8308, 0.581], ["N", 0.991, 0.331, 0.5823], ["Ga", 0.1672, 0.6675, 0.5398], ["Ga", 0.333, 0.0011, 0.5409], ["Ga", 0.1653, 0.1664, 0.5403], ["Ga", 0.3327, 0.499, 0.5405], ["Ga", 0.5006, 0.8347, 0.5407], ["Ga", 0.4986, 0.3326, 0.5414], ["Ga", 0.6653, 0.6664, 0.5406], ["Ga", 0.8323, 0.9996, 0.5406], ["Ga", 0.666, 0.1666, 0.5407], ["Ga", 0.8338, 0.5009, 0.541], ["Ga", 0.9983, 0.833, 0.5401], ["Ga", 0.9989, 0.3327, 0.5405], ["N", 0.0, 0.5, 0.5269], ["N", 0.1667, 0.8333, 0.5269], ["N", 0.0, 0.0, 0.5269], ["N", 0.1667, 0.3333, 0.5269], ["N", 0.3333, 0.6667, 0.5269], ["N", 0.3333, 0.1667, 0.5269], ["N", 0.5, 0.5, 0.5269], ["N", 0.6667, 0.8333, 0.5269], ["N", 0.5, 0.0, 0.5269], ["N", 0.6667, 0.3333, 0.5269], ["N", 0.8333, 0.6667, 0.5269], ["N", 0.8333, 0.1667, 0.5269], ["Ga", 0.0, 0.5, 0.4854], ["Ga", 0.1667, 0.8333, 0.4854], ["Ga", 0.0, 0.0, 0.4854], ["Ga", 0.1667, 0.3333, 0.4854], ["Ga", 0.3333, 0.6667, 0.4854], ["Ga", 0.3333, 0.1667, 0.4854], ["Ga", 0.5, 0.5, 0.4854], ["Ga", 0.6667, 0.8333, 0.4854], ["Ga", 0.5, 0.0, 0.4854], ["Ga", 0.6667, 0.3333, 0.4854], ["Ga", 0.8333, 0.6667, 0.4854], ["Ga", 0.8333, 0.1667, 0.4854], ["N", 0.1667, 0.6667, 0.4718], ["N", 0.3333, 1.0, 0.4718], ["N", 0.1667, 0.1667, 0.4718], ["N", 0.3333, 0.5, 0.4718], ["N", 0.5, 0.8333, 0.4718], ["N", 0.5, 0.3333, 0.4718], ["N", 0.6667, 0.6667, 0.4718], ["N", 0.8333, 1.0, 0.4718], ["N", 0.6667, 0.1667, 0.4718], ["N", 0.8333, 0.5, 0.4718], ["N", 0.0, 0.8333, 0.4718], ["N", 1.0, 0.3333, 0.4718], ["Ga", 0.1667, 0.6667, 0.4302], ["Ga", 0.3333, 1.0, 0.4302], ["Ga", 0.1667, 0.1667, 0.4302], ["Ga", 0.3333, 0.5, 0.4302], ["Ga", 0.5, 0.8333, 0.4302], ["Ga", 0.5, 0.3333, 0.4302], ["Ga", 0.6667, 0.6667, 0.4302], ["Ga", 0.8333, 1.0, 0.4302], ["Ga", 0.6667, 0.1667, 0.4302], ["Ga", 0.8333, 0.5, 0.4302], ["Ga", 0.0, 0.8333, 0.4302], ["Ga", 1.0, 0.3333, 0.4302], ["N", 0.0, 0.5, 0.4166], ["N", 0.1667, 0.8333, 0.4166], ["N", 0.0, 0.0, 0.4166], ["N", 0.1667, 0.3333, 0.4166], ["N", 0.3333, 0.6667, 0.4166], ["N", 0.3333, 0.1667, 0.4166], ["N", 0.5, 0.5, 0.4166], ["N", 0.6667, 0.8333, 0.4166], ["N", 0.5, 0.0, 0.4166], ["N", 0.6667, 0.3333, 0.4166], ["N", 0.8333, 0.6667, 0.4166], ["N", 0.8333, 0.1667, 0.4166], ["Ga", 0.0, 0.5, 0.3751], ["Ga", 0.1667, 0.8333, 0.3751], ["Ga", 0.0, 0.0, 0.3751], ["Ga", 0.1667, 0.3333, 0.3751], ["Ga", 0.3333, 0.6667, 0.3751], ["Ga", 0.3333, 0.1667, 0.3751], ["Ga", 0.5, 0.5, 0.3751], ["Ga", 0.6667, 0.8333, 0.3751], ["Ga", 0.5, 0.0, 0.3751], ["Ga", 0.6667, 0.3333, 0.3751], ["Ga", 0.8333, 0.6667, 0.3751], ["Ga", 0.8333, 0.1667, 0.3751], ["N", 0.1667, 0.6667, 0.3615], ["N", 0.3333, 1.0, 0.3615], ["N", 0.1667, 0.1667, 0.3615], ["N", 0.3333, 0.5, 0.3615], ["N", 0.5, 0.8333, 0.3615], ["N", 0.5, 0.3333, 0.3615], ["N", 0.6667, 0.6667, 0.3615], ["N", 0.8333, 1.0, 0.3615], ["N", 0.6667, 0.1667, 0.3615], ["N", 0.8333, 0.5, 0.3615], ["N", 0.0, 0.8333, 0.3615], ["N", 1.0, 0.3333, 0.3615], ["H", 0.3333, 1.0, 0.3398], ["H", 0.1667, 0.1667, 0.3398], ["H", 0.3333, 0.5, 0.3398], ["H", 0.5, 0.8333, 0.3398], ["H", 0.6667, 0.6667, 0.3398], ["H", 0.6667, 0.1667, 0.3398], ["H", 0.8333, 0.5, 0.3398], ["H", 0.0, 0.8333, 0.3398], ["H", 1.0, 0.3333, 0.3398], ["Ga", 0.0051, 0.4967, 0.0021], ["Ga", 0.1707, 0.8337, 0.0059], ["Ga", 0.0109, 0.0069, 0.0007], ["Ga", 0.1727, 0.3343, 0.0007], ["Ga", 0.33, 0.6626, 0.9986], ["Ga", 0.3451, 0.1788, 0.0002], ["Ga", 0.5099, 0.5217, 0.9947], ["Ga", 0.677, 0.8311, 0.0005], ["Ga", 0.5099, 0.9867, 0.9936], ["Ga", 0.6794, 0.3332, 0.9965], ["Ga", 0.8327, 0.6617, 0.0028], ["Ga", 0.8408, 0.1584, 0.9998], ["N", 0.168, 0.6671, 0.0152], ["N", 0.3438, 0.0023, 0.0098], ["N", 0.1783, 0.1714, 0.015], ["N", 0.338, 0.5015, 0.0133], ["N", 0.5043, 0.8284, 0.0127], ["N", 0.5159, 0.3455, 0.0104], ["N", 0.6727, 0.6669, 0.0159], ["N", 0.8433, 0.0016, 0.0157], ["N", 0.6681, 0.1589, 0.0103], ["N", 0.8389, 0.4964, 0.0145], ["N", 0.0038, 0.8344, 0.0132], ["N", 0.0028, 0.3293, 0.0141], ["Ga", 0.1671, 0.6652, 0.0562], ["Ga", 0.3375, 0.0026, 0.0545], ["Ga", 0.1681, 0.168, 0.0555], ["Ga", 0.3352, 0.5004, 0.0542], ["Ga", 0.5007, 0.8329, 0.054], ["Ga", 0.5047, 0.3385, 0.053], ["Ga", 0.6657, 0.6662, 0.0557], ["Ga", 0.8341, 0.0003, 0.0557], ["Ga", 0.6664, 0.1652, 0.0532], ["Ga", 0.8332, 0.4985, 0.0553], ["Ga", 0.9987, 0.8337, 0.0556], ["Ga", 0.0001, 0.3317, 0.0552], ["N", 0.0, 0.5, 0.0687], ["N", 0.1667, 0.8333, 0.0687], ["N", 0.0, 0.0, 0.0687], ["N", 0.1667, 0.3333, 0.0687], ["N", 0.3333, 0.6667, 0.0687], ["N", 0.3333, 0.1667, 0.0687], ["N", 0.5, 0.5, 0.0687], ["N", 0.6667, 0.8333, 0.0687], ["N", 0.5, 0.0, 0.0687], ["N", 0.6667, 0.3333, 0.0687], ["N", 0.8333, 0.6667, 0.0687], ["N", 0.8333, 0.1667, 0.0687], ["Ga", 0.0, 0.5, 0.1103], ["Ga", 0.1667, 0.8333, 0.1103], ["Ga", 0.0, 0.0, 0.1103], ["Ga", 0.1667, 0.3333, 0.1103], ["Ga", 0.3333, 0.6667, 0.1103], ["Ga", 0.3333, 0.1667, 0.1103], ["Ga", 0.5, 0.5, 0.1103], ["Ga", 0.6667, 0.8333, 0.1103], ["Ga", 0.5, 0.0, 0.1103], ["Ga", 0.6667, 0.3333, 0.1103], ["Ga", 0.8333, 0.6667, 0.1103], ["Ga", 0.8333, 0.1667, 0.1103], ["N", 0.1667, 0.6667, 0.1239], ["N", 0.3333, 1.0, 0.1239], ["N", 0.1667, 0.1667, 0.1239], ["N", 0.3333, 0.5, 0.1239], ["N", 0.5, 0.8333, 0.1239], ["N", 0.5, 0.3333, 0.1239], ["N", 0.6667, 0.6667, 0.1239], ["N", 0.8333, 1.0, 0.1239], ["N", 0.6667, 0.1667, 0.1239], ["N", 0.8333, 0.5, 0.1239], ["N", 0.0, 0.8333, 0.1239], ["N", 1.0, 0.3333, 0.1239], ["Ga", 0.1667, 0.6667, 0.1654], ["Ga", 0.3333, 1.0, 0.1654], ["Ga", 0.1667, 0.1667, 0.1654], ["Ga", 0.3333, 0.5, 0.1654], ["Ga", 0.5, 0.8333, 0.1654], ["Ga", 0.5, 0.3333, 0.1654], ["Ga", 0.6667, 0.6667, 0.1654], ["Ga", 0.8333, 1.0, 0.1654], ["Ga", 0.6667, 0.1667, 0.1654], ["Ga", 0.8333, 0.5, 0.1654], ["Ga", 0.0, 0.8333, 0.1654], ["Ga", 1.0, 0.3333, 0.1654], ["N", 0.0, 0.5, 0.179], ["N", 0.1667, 0.8333, 0.179], ["N", 0.0, 0.0, 0.179], ["N", 0.1667, 0.3333, 0.179], ["N", 0.3333, 0.6667, 0.179], ["N", 0.3333, 0.1667, 0.179], ["N", 0.5, 0.5, 0.179], ["N", 0.6667, 0.8333, 0.179], ["N", 0.5, 0.0, 0.179], ["N", 0.6667, 0.3333, 0.179], ["N", 0.8333, 0.6667, 0.179], ["N", 0.8333, 0.1667, 0.179], ["Ga", 0.0, 0.5, 0.2205], ["Ga", 0.1667, 0.8333, 0.2205], ["Ga", 0.0, 0.0, 0.2205], ["Ga", 0.1667, 0.3333, 0.2205], ["Ga", 0.3333, 0.6667, 0.2205], ["Ga", 0.3333, 0.1667, 0.2205], ["Ga", 0.5, 0.5, 0.2205], ["Ga", 0.6667, 0.8333, 0.2205], ["Ga", 0.5, 0.0, 0.2205], ["Ga", 0.6667, 0.3333, 0.2205], ["Ga", 0.8333, 0.6667, 0.2205], ["Ga", 0.8333, 0.1667, 0.2205], ["N", 0.1667, 0.6667, 0.2341], ["N", 0.3333, 1.0, 0.2341], ["N", 0.1667, 0.1667, 0.2341], ["N", 0.3333, 0.5, 0.2341], ["N", 0.5, 0.8333, 0.2341], ["N", 0.5, 0.3333, 0.2341], ["N", 0.6667, 0.6667, 0.2341], ["N", 0.8333, 1.0, 0.2341], ["N", 0.6667, 0.1667, 0.2341], ["N", 0.8333, 0.5, 0.2341], ["N", 0.0, 0.8333, 0.2341], ["N", 1.0, 0.3333, 0.2341], ["H", 0.3333, 1.0, 0.2558], ["H", 0.1667, 0.1667, 0.2558], ["H", 0.3333, 0.5, 0.2558], ["H", 0.5, 0.8333, 0.2558], ["H", 0.6667, 0.6667, 0.2558], ["H", 0.6667, 0.1667, 0.2558], ["H", 0.8333, 0.5, 0.2558], ["H", 0.0, 0.8333, 0.2558], ["H", 1.0, 0.3333, 0.2558], ["Al", 0.5761, 0.8167, 0.7702], ["Al", 0.9504, 0.2606, 0.7909], ["Al", 0.9663, 0.7293, 0.7037], ["Al", 0.7819, 0.7724, 0.8496], ["O", 0.6193, 0.9564, 0.891], ["Al", 0.1127, 0.9593, 0.6531], ["B", 0.7109, 0.7456, 0.7949], ["Al", 0.6942, 0.4815, 0.8845], ["Al", 0.9784, 0.9516, 0.8924], ["Al", 0.2602, 0.649, 0.7006], ["Al", 0.3045, 0.7128, 0.8877], ["O", 0.7819, 0.2285, 0.7785], ["N", 0.6477, 0.0812, 0.7239], ["O", 0.0262, 0.1075, 0.9134], ["O", 0.8279, 0.53, 0.9116], ["B", 0.0173, 0.9257, 0.7438], ["O", 0.2453, 0.7602, 0.6737], ["B", 0.5022, 0.2721, 0.7956], ["Al", 0.0555, 0.2706, 0.8968], ["O", 0.846, 0.3, 0.676], ["B", 0.3709, 0.1421, 0.9424], ["B", 0.5409, 0.1044, 0.7123], ["O", 0.0777, 0.535, 0.6325], ["O", 0.7839, 0.8611, 0.9683], ["N", 0.9461, 0.9851, 0.7282], ["N", 0.8798, 0.1042, 0.8131], ["Al", 0.9488, 0.2315, 0.6611], ["Al", 0.5013, 0.7312, 0.6578], ["O", 0.0131, 0.6058, 0.7191], ["Al", 0.8821, 0.5338, 0.9472], ["Al", 0.6336, 0.9316, 0.7066], ["Al", 0.191, 0.211, 0.9402], ["Al", 0.0431, 0.1909, 0.7308], ["Al", 0.9268, 0.1184, 0.849], ["Al", 0.2316, 0.7298, 0.8309], ["O", 0.5538, 0.4856, 0.8996], ["N", 0.2183, 0.189, 0.7248], ["Al", 0.8073, 0.8176, 0.6544], ["N", 0.3902, 0.7693, 0.8513], ["O", 0.1672, 0.3388, 0.9617], ["O", 0.9552, 0.3006, 0.7279], ["Al", 0.829, 0.2568, 0.9417], ["O", 0.5921, 0.7944, 0.7322], ["O", 0.5489, 0.9369, 0.7859], ["Al", 0.9464, 0.4313, 0.7041], ["Al", 0.5116, 0.994, 0.9263], ["O", 0.6159, 0.6729, 0.6797], ["O", 0.8094, 0.6587, 0.8701], ["O", 0.1716, 0.584, 0.9114], ["O", 0.9636, 0.8447, 0.6765], ["O", 0.8152, 0.7424, 0.8116], ["O", 0.2933, 0.4725, 0.7715], ["O", 0.5448, 0.1253, 0.6822], ["Al", 0.6506, 0.6875, 0.7175], ["O", 0.7883, 0.6532, 0.635], ["N", 0.5429, 0.6235, 0.9602], ["O", 0.1132, 0.4869, 0.6856], ["Al", 0.5692, 0.9022, 0.8555], ["O", 0.3429, 0.2223, 0.9613], ["O", 0.7652, 0.3785, 0.7261], ["N", 0.0996, 0.8721, 0.7298], ["O", 0.4321, 0.6656, 0.9064], ["O", 0.7784, 0.9233, 0.6881], ["O", 0.0405, 0.6869, 0.7767], ["Al", 0.2789, 0.9834, 0.8937], ["Al", 0.922, 0.0185, 0.7854], ["O", 0.9018, 0.9502, 0.8594], ["Al", 0.1416, 0.4692, 0.9419], ["B", 0.2179, 0.5073, 0.7897], ["O", 0.8485, 0.1281, 0.9604], ["O", 0.6281, 0.0684, 0.8399], ["O", 0.1261, 0.8243, 0.6325], ["N", 0.8576, 0.8296, 0.9192], ["Al", 0.6788, 0.1909, 0.6545], ["O", 0.4644, 0.1017, 0.9477], ["O", 0.9889, 0.1409, 0.6885], ["O", 0.4676, 0.3507, 0.7824], ["O", 0.985, 0.3342, 0.9219], ["O", 0.0158, 0.1793, 0.7672], ["O", 0.3594, 0.3501, 0.6841], ["Al", 0.4558, 0.7095, 0.9442], ["O", 0.93, 0.5923, 0.6717], ["B", 0.1066, 0.7974, 0.8586], ["O", 0.8082, 0.1519, 0.6354], ["O", 0.0621, 0.0545, 0.9628], ["O", 0.2877, 0.6271, 0.8072], ["O", 0.5349, 0.9051, 0.9554], ["Al", 0.4067, 0.4964, 0.8955], ["O", 0.7505, 0.3455, 0.9591], ["N", 0.3563, 0.4862, 0.8546], ["O", 0.5084, 0.8718, 0.6789], ["O", 0.2788, 0.1061, 0.9199], ["Al", 0.4403, 0.6497, 0.8319], ["N", 0.2378, 0.1437, 0.6355], ["O", 0.9579, 0.957, 0.6338], ["O", 0.1426, 0.6941, 0.8657], ["O", 0.6984, 0.3449, 0.6352], ["Al", 0.9368, 0.7167, 0.9054], ["N", 0.5593, 0.6578, 0.792], ["B", 0.199, 0.2362, 0.641], ["O", 0.0787, 0.4313, 0.7937], ["O", 0.658, 0.8154, 0.6354], ["O", 0.6393, 0.4507, 0.6824], ["Al", 0.2169, 0.5115, 0.653], ["O", 0.5529, 0.5159, 0.7351], ["O", 0.5026, 0.0334, 0.6352], ["Al", 0.7789, 0.2369, 0.7414], ["Al", 0.0096, 0.7897, 0.799], ["Al", 0.766, 0.5049, 0.6548], ["Al", 0.6391, 0.099, 0.802], ["B", 0.2277, 0.3749, 0.854], ["Al", 0.461, 0.4961, 0.7701], ["Al", 0.0915, 0.6754, 0.6531], ["O", 0.6598, 0.3408, 0.8637], ["B", 0.9091, 0.0047, 0.7007], ["Al", 0.9016, 0.9917, 0.9446], ["N", 0.0867, 0.8697, 0.8833], ["N", 0.2822, 0.6512, 0.96], ["Al", 0.2016, 0.7259, 0.9347], ["B", 0.296, 0.2787, 0.7056], ["O", 0.7974, 0.6143, 0.9649], ["N", 0.3347, 0.8684, 0.9117], ["O", 0.0155, 0.9287, 0.7744], ["N", 0.0986, 0.2689, 0.8587], ["O", 0.4258, 0.0914, 0.7256], ["Al", 0.3971, 0.9532, 0.6678], ["O", 0.8518, 0.1502, 0.8806], ["O", 0.258, 0.9972, 0.6782], ["Al", 0.128, 0.7218, 0.7455], ["O", 0.0053, 0.4871, 0.9628], ["N", 0.5377, 0.1918, 0.809], ["O", 0.6943, 0.1489, 0.917], ["O", 0.3625, 0.5902, 0.6798], ["B", 0.7281, 0.0895, 0.8947], ["O", 0.2412, 0.3567, 0.9114], ["O", 0.4772, 0.4863, 0.6349], ["O", 0.3999, 0.0755, 0.8683], ["O", 0.3551, 0.6604, 0.6322], ["Al", 0.2528, 0.0354, 0.7154], ["Al", 0.5488, 0.1803, 0.8494], ["Al", 0.6839, 0.4742, 0.7199], ["N", 0.1218, 0.8202, 0.8285], ["Al", 0.7252, 0.7072, 0.9466], ["O", 0.626, 0.7776, 0.8445], ["O", 0.7577, 0.8635, 0.7776], ["N", 0.1371, 0.3186, 0.6398], ["Al", 0.508, 0.4906, 0.6702], ["O", 0.2778, 0.7176, 0.734], ["O", 0.0378, 0.7139, 0.9374], ["O", 0.7967, 0.6621, 0.7191]]}, "definitions": "The barrier for holes is the channel's valence edge less the insulator's, and that for electrons is the insulator's conduction edge less the channel's. By our own rule, the glass's valence edge passes over one filled level for every 20 anions, which in oxides usually puts it 0.2 to 0.7 eV under the highest, and with nitrogen can put it further. Its conduction edge passes over up to as many empty levels that are spread over fewer than ten atoms.", "run_times": ["r²SCAN and HSE06 on the channel's crystal (4 atoms): 11 s on 16 vCPUs (Intel Xeon).", "melt, quench and vibrations of the glass with PET-MAD, 6 runs (130 atoms): 2,277 to 3,212 s each on 4 vCPUs (AMD EPYC).", "r²SCAN relaxation of the glass in the DFT code, 6 runs (130 atoms): 185 to 742 s each on 16 vCPUs (Intel Xeon).", "levels of the glass in the DFT code, once with HSE06 and twice with dielectric-dependent PBE0, 6 runs (130 atoms): 253 to 507 s each on 16 vCPUs (Intel Xeon).", "melt and quench of the insulator on the channel with PET-MAD, 10 runs (318 atoms): 1,314 to 1,953 s each on 16 vCPUs (AMD EPYC, Intel Xeon).", "r²SCAN relaxation of the stack in the DFT code, 10 runs (408 atoms): 375 to 2,450 s each on 16 vCPUs (Intel Xeon)."]}